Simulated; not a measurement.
{"material": "amorphous Sn₆₂Zn₂₄Hf₁₄ oxide", "family": "amorphous oxide semiconductors", "design": {"base": "Sn", "second": "Zn", "second_percent": 24, "third": "Hf", "third_percent": 14, "fourth": null, "fourth_percent": 0}, "nominal_atomic_percent": {"Hf": 5.07, "O": 63.77, "Sn": 22.46, "Zn": 8.7}, "method": "One cell of this glass, which learned potentials quenched from the melt and DFT then relaxed. One cell's values scatter about the glass's. Springs kept the hot anions from pairing. So fast a quench leaves more disorder than a real glass has, and the composition may really crystallise or unmix. VASP then calculated the cells in r²SCAN+rVV10 at one k-point, without spin. A cell counts as relaxed if no force is over 0.15 eV/Å. A learned potential proposes how the ions follow a strain or a field, and directions in which it slides are pinned. That can leave one cell's modulus a fifth too high. The moduli are Voigt's averages, an upper bound. Neighbours are counted within 1.32 times the cation's usual distance to its three nearest anions, and their means are over the cations. The mean bond length averages each kind of bond's median. The formation energy is from the elements' crystals and molecules, whose runs had their own cutoff and k-meshes, with no correction. The electrons' responses are plain r²SCAN's. ε∞ is from our DFT code, by perturbation theory on a 3×3×3 mesh, with the cells as VASP had relaxed them. The ions' part of κ is VASP's, with Born charges from a finite field at one k-point. The spectrum is VASP's, of independent electrons on a 3×3×3 mesh, with the empty bands raised by HSE06's shift. Tauc's line is fitted where α is 30,000 to 200,000 per cm, and no gap is given where it ends well below the cells' lowest transitions. The index is at 633 nm, from our DFT code's ε∞, with that spectrum's dispersion.", "check_against_measurements": {"summary": "Against measurements on dense films and bulk glasses of oxides and oxynitrides, this method's mean error, and its root-mean-square error in a change, were: density 1% low and 5% (45 cases); Young's modulus 18% low and 21% (29 cases); index 1% high and 3% (34 cases); dielectric constant κ 3% low and 37% (76 cases); Tauc gap 13% low and 23% (31 cases, and 1 with no value). Over amorphous materials of all sorts, they were 1% high and 2% for 50 bond lengths, and 1% high and 13% for 53 coordination numbers. No formation energy or thermal conductivity was compared. Those cases had ε∞ from VASP's finite field at one k-point, so the index and κ with our DFT code's ε∞ haven't been compared with measurements.", "properties": {"density": {"bar": "met", "least_change_taken_as_resolved": "12%"}, "Young's modulus": {"bar": "missed, with an error in a change of 21% (23% among films), against a bar of 11% and 64% for predicting no change", "least_change_taken_as_resolved": "26%"}, "refractive index": {"bar": "missed, with an error in a change of 4.1% among films, against a bar of 3.5% and 19% for predicting no change", "least_change_taken_as_resolved": "7%"}, "dielectric constant κ": {"bar": "missed, with an error in a change of 37% (45% among films), against a bar of 15% and 90% for predicting no change", "least_change_taken_as_resolved": "57%"}, "mean bond length": {"bar": "missed, with an error in a change of 2.7% among films, against a bar of 2% and 22% for predicting no change", "least_change_taken_as_resolved": "4%"}, "mean coordination number": {"bar": "missed, with an error in a change of 13% (15% among films), against a bar of 10% and 69% for predicting no change", "least_change_taken_as_resolved": "17%"}}}, "atoms_in_the_cell": {"Hf": 5, "O": 65, "Sn": 23, "Zn": 9}, "density_g_per_cm3": 6.925, "youngs_modulus_gpa": 145.698, "mean_coordination": 5.622, "mean_bond_length_angstrom": 2.065, "formation_energy_ev_per_atom": -2.015, "static_dielectric_constant": 14.391, "refractive_index": 2.108, "bulk_modulus_gpa": 131.899, "shear_modulus_gpa": 55.361, "electronic_dielectric_constant": 4.266, "hse06_gap_between_levels_at_gamma_ev": 2.866, "failures": [], "structure_from_the_learned_potential": {"cubic_cell_side_angstrom": 10.817, "positions_angstrom": {"Hf": [[5.552, 0.97, 5.087], [10.669, 4.131, 5.206], [9.737, 10.535, 0.822], [6.997, 9.408, 2.648], [6.47, 2.198, 2.283]], "O": [[6.183, 2.373, 6.502], [0.625, 9.549, 1.659], [0.064, 9.902, 10.025], [10.643, 0.92, 2.757], [10.657, 7.069, 0.045], [6.957, 7.619, 6.273], [9.326, 10.647, 5.208], [5.96, 6.35, 10.037], [5.179, 3.773, 10.142], [4.282, 7.131, 4.59], [7.268, 2.079, 4.28], [6.82, 9.793, 4.65], [6.751, 7.462, 3.156], [1.319, 0.743, 7.808], [7.614, 3.747, 9.154], [0.632, 7.567, 8.021], [5.024, 1.725, 1.006], [8.528, 6.896, 8.493], [3.052, 7.634, 10.095], [2.428, 1.176, 2.698], [8.459, 9.323, 10.227], [3.509, 1.393, 5.369], [4.377, 6.618, 1.55], [2.852, 5.849, 7.502], [5.857, 8.771, 9.268], [4.668, 7.509, 7.277], [3.174, 9.857, 8.402], [8.016, 0.577, 2.328], [3.596, 3.953, 6.024], [0.832, 3.379, 6.773], [2.731, 3.407, 1.374], [9.197, 1.514, 8.266], [9.559, 9.697, 7.659], [0.102, 4.254, 1.236], [5.564, 0.266, 3.055], [8.398, 0.984, 10.631], [6.061, 1.058, 9.081], [3.765, 2.488, 8.415], [10.182, 4.283, 9.252], [5.887, 5.083, 7.561], [1.25, 3.309, 3.81], [8.229, 5.901, 0.709], [1.608, 6.705, 2.177], [2.128, 4.076, 9.743], [6.236, 5.272, 4.872], [9.833, 2.232, 5.611], [9.594, 6.263, 3.221], [0.774, 8.412, 3.977], [2.276, 8.594, 6.273], [8.126, 3.199, 0.962], [3.643, 4.914, 3.457], [1.085, 0.093, 5.304], [6.224, 4.345, 2.048], [8.954, 8.992, 2.072], [7.003, 10.324, 7.262], [8.812, 4.821, 6.017], [5.037, 2.558, 3.751], [9.405, 7.763, 5.548], [4.639, 10.241, 6.205], [9.415, 3.466, 3.497], [5.398, 9.39, 1.206], [3.151, 9.53, 3.014], [0.838, 5.819, 5.41], [2.943, 0.687, 0.005], [0.028, 1.66, 0.292]], "Sn": [[6.507, 7.091, 8.22], [2.673, 10.692, 6.524], [0.963, 2.517, 1.897], [8.214, 9.246, 6.108], [1.301, 10.339, 3.391], [0.518, 7.662, 5.877], [3.545, 2.639, 10.521], [3.986, 0.094, 1.74], [10.665, 7.664, 2.101], [4.512, 5.731, 6.159], [4.865, 7.846, 0.019], [2.768, 7.793, 8.15], [9.147, 4.747, 2.001], [9.346, 2.661, 10.03], [10.409, 0.747, 6.811], [9.949, 8.22, 9.3], [9.095, 1.396, 3.936], [5.416, 5.909, 3.127], [2.392, 3.904, 7.762], [5.831, 2.977, 8.346], [3.201, 3.089, 4.209], [6.8, 4.718, 0.065], [7.883, 0.026, 8.963]], "Zn": [[1.719, 10.681, 9.59], [8.089, 6.451, 4.844], [2.756, 7.621, 3.399], [5.119, 10.315, 8.287], [8.949, 5.017, 7.976], [2.758, 5.312, 1.702], [7.255, 3.691, 5.53], [5.295, 8.547, 5.495], [0.599, 5.273, 10.403]]}}, "structure_relaxed_by_dft": {"cubic_cell_side_angstrom": 10.798, "positions_angstrom": {"Hf": [[5.551, 0.963, 5.08], [10.642, 4.121, 5.189], [9.726, 10.529, 0.828], [6.988, 9.397, 2.648], [6.467, 2.211, 2.272]], "O": [[6.178, 2.364, 6.485], [0.64, 9.546, 1.649], [0.052, 9.885, 10.006], [10.622, 0.918, 2.742], [10.641, 7.058, 0.042], [6.94, 7.61, 6.265], [9.324, 10.615, 5.182], [5.953, 6.34, 10.018], [5.164, 3.773, 10.125], [4.269, 7.12, 4.59], [7.251, 2.057, 4.259], [6.814, 9.783, 4.646], [6.763, 7.437, 3.168], [1.319, 0.765, 7.807], [7.609, 3.745, 9.13], [0.625, 7.53, 8.017], [5.02, 1.72, 1.0], [8.508, 6.891, 8.474], [3.043, 7.609, 10.085], [2.43, 1.184, 2.704], [8.434, 9.311, 10.213], [3.51, 1.381, 5.36], [4.384, 6.595, 1.536], [2.836, 5.826, 7.508], [5.851, 8.766, 9.256], [4.65, 7.486, 7.273], [3.157, 9.837, 8.404], [8.002, 0.562, 2.31], [3.57, 3.938, 6.016], [0.81, 3.34, 6.761], [2.734, 3.402, 1.377], [9.179, 1.5, 8.246], [9.583, 9.664, 7.618], [0.097, 4.243, 1.218], [5.562, 0.261, 3.047], [8.391, 0.998, 10.619], [6.045, 1.07, 9.07], [3.753, 2.468, 8.399], [10.184, 4.275, 9.209], [5.865, 5.061, 7.547], [1.238, 3.304, 3.803], [8.215, 5.897, 0.695], [1.611, 6.698, 2.167], [2.122, 4.057, 9.734], [6.214, 5.253, 4.868], [9.795, 2.228, 5.6], [9.584, 6.253, 3.211], [0.771, 8.401, 3.975], [2.26, 8.59, 6.271], [8.11, 3.198, 0.958], [3.634, 4.906, 3.459], [1.092, 0.11, 5.301], [6.218, 4.344, 2.051], [8.953, 8.98, 2.078], [7.011, 10.315, 7.25], [8.8, 4.821, 5.993], [5.029, 2.547, 3.745], [9.385, 7.741, 5.521], [4.637, 10.228, 6.208], [9.391, 3.455, 3.487], [5.391, 9.365, 1.214], [3.15, 9.513, 3.02], [0.847, 5.801, 5.418], [2.93, 0.682, 0.02], [0.039, 1.657, 0.281]], "Sn": [[6.489, 7.08, 8.202], [2.672, 10.686, 6.531], [0.962, 2.519, 1.892], [8.211, 9.226, 6.097], [1.301, 10.324, 3.391], [0.509, 7.645, 5.873], [3.546, 2.629, 10.505], [3.979, 0.097, 1.747], [10.652, 7.656, 2.093], [4.491, 5.71, 6.15], [4.856, 7.833, 0.016], [2.75, 7.771, 8.142], [9.131, 4.742, 1.992], [9.341, 2.662, 9.992], [10.396, 0.748, 6.795], [9.925, 8.206, 9.282], [9.078, 1.381, 3.925], [5.403, 5.903, 3.128], [2.365, 3.883, 7.751], [5.817, 2.986, 8.322], [3.194, 3.077, 4.2], [6.787, 4.709, 0.061], [7.852, 0.035, 8.964]], "Zn": [[1.704, 10.67, 9.585], [8.057, 6.456, 4.795], [2.745, 7.602, 3.415], [5.102, 10.31, 8.279], [8.927, 5.018, 7.95], [2.754, 5.305, 1.694], [7.25, 3.684, 5.511], [5.28, 8.535, 5.495], [0.604, 5.277, 10.371]]}}, "run_times": ["r²SCAN response to a field in our DFT code, 4 runs (97 to 102 atoms): 30 to 35 s each on one H100."]}